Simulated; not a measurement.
{"material": "amorphous SiO₂/largely crystalline HfO₂ with an oxide layer of 75% W and 25% Mo", "family": "dipole layers between amorphous silica and largely crystalline hafnia", "design": {"dopant": "W", "codopant": "Mo", "share": 25}, "added_cations_1e14_per_cm2": {"Mo": 1.81, "W": 5.44}, "method": "Learned potentials made this structure. NEP89 quenched the two films, and PET-MAD relaxed them, and then, with every mass set to 25 u, melted the middle of the stack at 5000 K, held it at 3200 K for 4.5 ps, cooled it to 1400 K in 9 ps and then to 100 K, and relaxed it. r²SCAN at 500 eV (PAW, Γ point, dipole correction) then relaxed it for up to 12 steps, towards 0.12 eV/Å. Atoms tagged 0 stayed where the potentials put them, and those tagged 2 moved as one body. The undoped stacks' and crystalline oxides' values were calculated beforehand in the DFT code, with the same PAW files. A threshold shift is the vacuum step of a blank, which is the same stack with a layer of HfO₂, less this stack's.", "check_against_measurements": "This method missed its check: for six elements, differences between mean shifts were 0.32 V off, where 0.25 was allowed and predicting no change gives 0.44. That supports a large change's direction, and not its size. The other quantities are unchecked. No measured shift was compared for Mo. No measured shift was compared for W.", "limits": "There is no silicon channel, gate metal or fixed charge, and the layer was put at the interface by hand. The potentials have no explicit long-range electrostatics. PET-MAD's energies favour large dipoles more than r²SCAN's do, so it probably exaggerates differences between layers. The slab's free faces can set its gap. The melt's height is fixed by an assumed volume for each oxide, which the added thickness mostly repeats.", "note": "This is one small glass. Its step scatters from glass to glass by 0.6 to 1.2 V, depending on the layer, so only the mean of many is a prediction. A state's shares are as the DFT code divides it among the atoms, and another division would give other shares.", "zero_of_the_shifts": "The blank only adds HfO₂ to HfO₂, which should shift nothing, yet its vacuum step lies 0.26 ± 0.05 V from that of the stack with no layer, for an unknown cause. So the zero of these shifts is unsure by about that much, and those from the blank were mostly more negative than the measured ones. This layer's mean shift is negative from the blank and positive from the stack with no layer, so the calculation doesn't show which way it moves a threshold.", "threshold_shift_of_all_cells_V": {"mean": -0.197, "standard_error": 0.074, "cells": 125, "mean_from_the_stack_with_no_layer": 0.069}, "r2SCAN": {"vacuum_step_hafnia_less_silica_eV": -1.322, "slab_gap_eV": 2.495, "highest_filled_state_shares": {"Si": 0.0, "O": 0.95, "Hf": 0.04, "W": 0.0, "Mo": 0.0}, "lowest_empty_state_shares": {"Si": 0.0, "O": 0.37, "Hf": 0.03, "W": 0.01, "Mo": 0.59}, "threshold_shift_V": -0.218, "largest_force_left_eV_per_angstrom": 0.526, "dopants": {"Mo": {"effective_coordination_number": 4.1, "oxygen_bond_angstrom": 1.826, "share_of_its_oxygens_on_Si": 0.0, "share_of_its_oxygens_on_Hf": 0.67}, "W": {"effective_coordination_number": 4.31, "oxygen_bond_angstrom": 1.825, "share_of_its_oxygens_on_Si": 0.23, "share_of_its_oxygens_on_Hf": 0.5}}, "Si_O_Si_bridges": 43, "oxygens_on_one_Si": 10, "O_O_bonds": 0}, "structure_from_the_learned_potentials": {"cell_angstrom": [10.5, 10.5, 31.0], "elements": "Si O Si O O O O Si Si Si O Si Si O O O O O Si O O O Si Si O O Si O O Si Si O Si O O O O O Si O O Si O O O O O Si Si O O O O Si Si O O O O O O Si Si O O O O Si O Si O O O Hf Hf O Hf Hf O Hf Hf O O O O O O O O O Hf Hf Hf O O O O O O O Hf Hf Hf Hf O O O O Hf O O O Hf O O Hf O O O O O Hf O O O O O Hf O O O O Hf O Hf Hf Hf Hf O O O O O Hf O O O O W O O O O Mo O O O O W O O O O W W O W W Mo O O O O O O O", "tags": "11111001000011011001110101010110000100111000010100101100000111001011101122211121121121111122211112121112121211111212221211212212111211111211122111111111111111111111111111111111", "positions_angstrom": [[6.134, 6.089, 9.523], [0.121, 9.228, 12.647], [0.73, 3.74, 10.355], [3.243, 1.067, 12.048], [7.21, 0.407, 9.77], [4.228, 0.771, 5.993], [3.615, 0.023, 8.347], [0.641, 6.708, 9.936], [8.544, 1.323, 6.109], [1.654, 8.799, 6.613], [7.317, 7.693, 6.09], [6.32, 3.353, 6.145], [2.608, 2.627, 15.794], [7.411, 3.326, 9.763], [10.498, 6.438, 8.534], [6.78, 6.264, 10.991], [9.864, 2.901, 10.286], [3.289, 8.769, 6.444], [4.272, 9.977, 6.962], [8.312, 9.989, 12.093], [6.871, 3.302, 17.817], [6.956, 4.326, 13.966], [1.027, 1.058, 5.824], [5.926, 3.126, 9.181], [3.034, 5.487, 8.01], [4.955, 2.193, 10.128], [7.544, 6.204, 6.733], [10.196, 7.653, 10.796], [8.376, 9.32, 7.973], [4.725, 1.552, 11.625], [8.434, 3.153, 10.985], [3.107, 3.1, 7.119], [0.102, 6.146, 6.954], [7.594, 2.522, 5.56], [7.888, 10.376, 5.693], [3.518, 7.166, 14.185], [9.104, 5.886, 6.426], [1.35, 9.315, 8.155], [1.772, 1.429, 11.463], [9.708, 10.451, 10.024], [0.617, 5.291, 10.74], [2.081, 4.222, 7.654], [1.308, 1.248, 7.43], [0.946, 4.78, 6.647], [2.177, 1.953, 5.046], [1.772, 3.025, 11.344], [8.712, 1.345, 7.753], [7.243, 0.477, 11.4], [7.343, 9.203, 6.693], [6.665, 4.953, 6.152], [9.639, 5.086, 15.64], [1.139, 9.95, 5.566], [5.711, 0.273, 11.841], [3.389, 6.275, 9.418], [8.544, 0.18, 8.877], [5.803, 9.532, 7.085], [6.145, 2.661, 7.623], [0.892, 7.412, 6.305], [7.179, 6.339, 8.311], [9.346, 6.877, 13.148], [1.356, 3.6, 8.905], [9.881, 10.3, 11.68], [2.012, 0.276, 8.541], [4.918, 3.121, 5.308], [3.354, 5.499, 10.916], [10.025, 1.533, 5.464], [1.756, 0.728, 10.02], [0.022, 7.654, 12.406], [5.373, 4.649, 9.264], [3.613, 2.255, 5.819], [4.808, 7.052, 9.338], [7.87, 1.909, 11.842], [2.026, 9.628, 24.105], [9.032, 7.956, 25.235], [0.292, 5.52, 23.627], [0.39, 8.817, 21.886], [9.007, 2.606, 22.995], [0.331, 5.373, 19.843], [9.041, 4.53, 24.132], [3.829, 0.367, 20.93], [5.428, 7.838, 21.521], [7.282, 6.711, 25.363], [3.812, 6.422, 21.705], [7.515, 1.004, 22.83], [5.53, 1.564, 24.81], [5.897, 7.14, 19.609], [5.566, 1.481, 21.36], [6.916, 1.211, 19.039], [1.989, 1.682, 20.984], [7.179, 8.9, 21.84], [3.773, 0.229, 24.642], [7.274, 0.228, 24.654], [5.529, 7.965, 25.229], [8.67, 2.0, 20.744], [3.793, 3.604, 22.594], [1.47, 3.737, 15.526], [1.653, 6.96, 19.712], [3.784, 9.151, 25.945], [8.997, 7.066, 19.848], [9.032, 1.56, 24.825], [0.453, 0.124, 20.84], [7.7, 5.883, 12.731], [1.732, 7.718, 17.801], [3.792, 5.523, 23.625], [3.866, 8.985, 21.963], [2.031, 1.564, 24.807], [6.314, 4.414, 19.977], [2.021, 7.058, 23.428], [5.345, 1.874, 17.713], [3.622, 1.081, 22.844], [9.082, 9.901, 20.523], [10.467, 6.303, 17.936], [2.035, 2.646, 22.996], [5.542, 4.537, 24.122], [8.982, 7.698, 16.084], [0.271, 0.226, 24.652], [5.523, 7.057, 23.423], [3.782, 6.709, 25.366], [1.662, 1.31, 16.035], [0.278, 9.146, 25.954], [5.898, 2.315, 15.629], [7.223, 0.302, 20.896], [7.272, 9.149, 25.954], [1.852, 4.169, 20.21], [2.041, 4.534, 24.124], [0.282, 6.706, 25.372], [7.274, 3.603, 22.625], [7.297, 5.521, 23.625], [0.197, 6.159, 21.702], [0.897, 0.904, 18.712], [2.155, 9.662, 20.363], [5.531, 9.629, 24.093], [5.361, 8.841, 18.145], [0.182, 0.991, 22.728], [2.149, 2.595, 19.087], [9.038, 8.028, 21.593], [5.521, 2.642, 23.034], [2.028, 7.96, 25.234], [3.378, 2.818, 17.227], [3.955, 1.62, 19.257], [0.259, 3.562, 22.583], [9.035, 7.053, 23.427], [9.026, 9.624, 24.108], [2.191, 7.818, 21.478], [9.326, 2.144, 17.891], [1.56, 7.127, 12.571], [3.525, 8.25, 18.313], [7.681, 6.167, 17.97], [8.161, 2.732, 18.973], [3.595, 2.73, 14.563], [5.19, 0.026, 17.186], [5.304, 7.579, 16.431], [2.144, 7.273, 9.709], [8.89, 7.784, 17.752], [5.434, 9.679, 20.075], [6.441, 6.975, 14.035], [8.9, 4.412, 19.619], [8.639, 4.398, 11.93], [0.592, 4.998, 16.522], [1.95, 4.629, 13.268], [1.911, 6.303, 16.349], [5.312, 2.63, 12.694], [9.638, 0.064, 16.14], [5.43, 3.444, 14.35], [2.942, 5.85, 12.707], [10.447, 8.904, 18.16], [5.024, 6.564, 15.013], [0.62, 0.088, 16.963], [7.237, 5.824, 19.722], [0.354, 1.041, 12.139], [7.335, 6.279, 21.631], [4.577, 5.141, 13.339], [7.52, 8.849, 18.083], [0.747, 3.902, 18.026], [5.009, 4.886, 15.737], [1.658, 9.235, 16.399]]}, "structure_after_r2SCAN": {"cell_angstrom": [10.5, 10.5, 31.0], "elements": "Si O Si O O O O Si Si Si O Si Si O O O O O Si O O O Si Si O O Si O O Si Si O Si O O O O O Si O O Si O O O O O Si Si O O O O Si Si O O O O O O Si Si O O O O Si O Si O O O Hf Hf O Hf Hf O Hf Hf O O O O O O O O O Hf Hf Hf O O O O O O O Hf Hf Hf Hf O O O O Hf O O O Hf O O Hf O O O O O Hf O O O O O Hf O O O O Hf O Hf Hf Hf Hf O O O O O Hf O O O O W O O O O Mo O O O O W O O O O W W O W W Mo O O O O O O O", "tags": "11111001000011011001110101010110000100111000010100101100000111001011101122211121121121111122211112121112121211111212221211212212111211111211122111111111111111111111111111111111", "positions_angstrom": [[6.093, 6.174, 9.492], [0.225, 9.323, 12.521], [0.774, 3.797, 10.358], [3.316, 1.163, 12.081], [7.253, 0.447, 9.822], [4.228, 0.771, 5.993], [3.615, 0.023, 8.347], [0.638, 6.751, 9.926], [8.544, 1.323, 6.109], [1.654, 8.799, 6.613], [7.317, 7.693, 6.09], [6.32, 3.353, 6.145], [2.488, 3.6, 16.01], [7.498, 3.436, 9.676], [10.498, 6.438, 8.534], [6.668, 6.469, 10.968], [9.885, 3.019, 10.44], [3.289, 8.769, 6.444], [4.272, 9.977, 6.962], [8.424, 10.219, 12.143], [6.677, 4.055, 17.93], [6.911, 4.636, 14.02], [1.027, 1.058, 5.824], [5.983, 3.196, 9.184], [3.034, 5.487, 8.01], [5.086, 2.311, 10.252], [7.544, 6.204, 6.733], [10.155, 7.67, 10.77], [8.376, 9.32, 7.973], [4.809, 1.678, 11.748], [8.415, 3.346, 10.994], [3.107, 3.1, 7.119], [0.102, 6.146, 6.954], [7.594, 2.522, 5.56], [7.888, 10.376, 5.693], [3.436, 7.326, 14.179], [9.104, 5.886, 6.426], [1.35, 9.315, 8.155], [1.87, 1.502, 11.441], [9.758, 10.519, 9.989], [0.69, 5.345, 10.739], [2.081, 4.222, 7.654], [1.308, 1.248, 7.43], [0.946, 4.78, 6.647], [2.177, 1.953, 5.046], [1.896, 3.088, 11.255], [8.712, 1.345, 7.753], [7.3, 0.633, 11.445], [7.343, 9.203, 6.693], [6.665, 4.953, 6.152], [9.614, 5.77, 15.723], [1.139, 9.95, 5.566], [5.795, 0.404, 11.961], [3.371, 6.343, 9.385], [8.544, 0.18, 8.877], [5.803, 9.532, 7.085], [6.145, 2.661, 7.623], [0.892, 7.412, 6.305], [7.179, 6.339, 8.311], [9.236, 7.122, 13.134], [1.297, 3.609, 8.875], [9.969, 10.441, 11.64], [2.012, 0.276, 8.541], [4.918, 3.121, 5.308], [3.388, 5.641, 10.918], [10.025, 1.533, 5.464], [1.823, 0.74, 10.031], [-0.018, 7.755, 12.372], [5.384, 4.702, 9.276], [3.613, 2.255, 5.819], [4.776, 7.12, 9.217], [7.802, 2.12, 11.843], [1.755, 10.374, 24.261], [8.761, 8.702, 25.392], [0.022, 6.266, 23.783], [0.137, 9.6, 22.056], [8.737, 3.358, 23.165], [0.098, 6.186, 19.987], [8.77, 5.276, 24.289], [3.566, 1.128, 21.079], [5.149, 8.587, 21.659], [7.012, 7.457, 25.519], [3.543, 7.184, 21.852], [7.248, 1.753, 22.986], [5.259, 2.31, 24.966], [5.633, 7.856, 19.748], [5.302, 2.216, 21.524], [6.694, 1.995, 19.192], [1.765, 2.437, 21.168], [6.892, 9.656, 21.996], [3.502, 0.975, 24.798], [7.003, 0.974, 24.81], [5.258, 8.711, 25.385], [8.412, 2.778, 20.88], [3.529, 4.356, 22.754], [1.826, 5.063, 15.732], [1.394, 7.776, 19.861], [3.514, 9.897, 26.102], [8.732, 7.868, 20.005], [8.762, 2.306, 24.982], [0.189, 0.901, 20.999], [7.583, 6.14, 12.717], [1.442, 8.749, 18.036], [3.522, 6.269, 23.782], [3.593, 9.748, 22.108], [1.761, 2.31, 24.964], [6.187, 5.133, 20.087], [1.75, 7.803, 23.585], [5.135, 2.599, 17.895], [3.368, 1.83, 23.008], [8.817, 10.673, 20.72], [10.215, 7.178, 18.088], [1.77, 3.396, 23.155], [5.272, 5.283, 24.278], [8.734, 8.528, 16.233], [0.001, 0.972, 24.809], [5.252, 7.802, 23.579], [3.511, 7.455, 25.522], [1.194, 2.572, 16.244], [0.007, 9.892, 26.11], [5.826, 2.826, 15.833], [6.951, 1.06, 21.042], [7.001, 9.895, 26.11], [1.546, 4.932, 20.469], [1.771, 5.28, 24.28], [0.012, 7.451, 25.528], [7.0, 4.352, 22.794], [7.027, 6.267, 23.781], [-0.072, 6.932, 21.851], [0.626, 1.822, 18.968], [1.881, 10.411, 20.447], [5.26, 10.375, 24.25], [5.113, 9.557, 18.223], [-0.08, 1.749, 22.885], [1.951, 3.434, 19.29], [8.771, 8.809, 21.772], [5.249, 3.382, 23.201], [1.758, 8.706, 25.39], [3.24, 3.634, 17.461], [3.722, 2.398, 19.45], [-0.014, 4.314, 22.77], [8.764, 7.799, 23.584], [8.755, 10.37, 24.264], [1.919, 8.591, 21.647], [9.142, 2.941, 18.032], [1.471, 7.144, 12.607], [3.322, 8.896, 18.407], [7.475, 6.953, 18.122], [7.953, 3.54, 19.11], [3.502, 3.261, 14.84], [4.866, 0.767, 17.368], [5.121, 8.246, 16.426], [2.126, 7.339, 9.674], [8.66, 8.628, 17.899], [5.158, 10.405, 20.184], [6.361, 7.341, 14.019], [8.72, 5.196, 19.734], [8.502, 4.646, 11.887], [0.515, 6.006, 16.66], [1.983, 4.637, 13.189], [1.496, 7.566, 16.419], [5.257, 2.738, 12.914], [9.401, 0.908, 16.23], [5.369, 3.795, 14.425], [2.912, 5.938, 12.704], [10.107, 9.837, 18.324], [4.976, 7.072, 15.099], [0.308, 1.203, 17.147], [7.013, 6.618, 19.859], [0.445, 1.163, 12.127], [7.096, 7.029, 21.773], [4.555, 5.325, 13.331], [7.234, 9.618, 18.226], [0.695, 4.844, 18.119], [5.043, 5.42, 15.797], [1.544, 10.465, 16.815]]}, "run_times": ["melt and quench of 2 cells with the learned potential PET-MAD, 64 runs (176 atoms): 2,081 to 5,469 s each on 4 vCPUs (AMD EPYC, Intel Xeon).", "r²SCAN relaxation, 127 runs (176 atoms): 154 to 815 s each on 16 vCPUs (AMD EPYC, Intel Xeon).", "HSE06 single point, 4 runs (176 atoms): 682 to 804 s each on 16 vCPUs (AMD EPYC, Intel Xeon)."]}